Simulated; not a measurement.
{"material": "SrAg4Sb2", "space_group": "R-3m (166)", "method": "Plane-wave PAW DFT in our DFT code, on a perfect, fully ordered crystal, which may really be disordered, or stable only at another pressure or temperature. The main method, r²SCAN, relaxed it at 0 K within its space group, and searched its primitive cell for a lower electronic or magnetic state. Its Fermi surface is in r²SCAN, PBEsol, LAK (the meta-GGA of Lebeda, Aschebrock and Kümmel), HSE06 and r²SCAN with spin–orbit coupling, all from that structure and any moments, with no further search. Spin–orbit coupling is left out unless it's named. The interpolated bands were cut into sheets at a row of energies, for a thermal mean at 295 K, and Chambers's formula was summed over the electrons' semiclassical orbits on them, without magnetic breakdown. Except in any section on phonons, the scattering isn't calculated. Every state is assumed to have either the same mean free path λ or the same relaxation time, whose size then cancels from the weak-field Hall coefficient.", "definitions": "The Hall tensor R is that of E = (R B) × J, and is negative for electrons. Its mean is a third of its trace. The Hall density is 1/|eR|, from that mean, and counts the carriers only for a single round pocket. ρλ is the resistivity times an equal path, and its mean is that of the mean conductivity. The Hall mobility is the size of the mean R over the mean resistivity, so in an anisotropic metal it mixes directions. It's left out where the anisotropy is extreme, or puts it above the mobility for every choice of axes. The ballistic conductance is per area of the named plane. x lies along a, y in the plane of a and b, and z at right angles to both.", "tests": "Our tests, as shares of a Hall tensor's largest component (or of 0.5e-10 m³/C, if that is more), for assumed scattering: in the main method, finer meshes and sheets moved about 4,000 metals' tensors at 0 K by a median 0.3%, about one in 100 by over 10%, and the worst by 56%. Our own sum over the triangles stands in for the orbits where the usual sheets failed, where ρλ differs over tenfold between directions, or where the tensors at 0 and 295 K lie very far apart. In PBEsol, VASP with BoltzTraP2 repeated 131 cells of up to 8 atoms within a median 2.5% for equal paths and 5% for equal times, though a tenth were over about 20% off, and the worst 73%. The finer settings moved the mean transverse magnetoresistance at 100 T nm by a median 0.3% of itself and up to 20%, where it's over 0.001%. HSE06's k-mesh is twice as coarse as the others', and neither it nor the phonons' meshes were tested.", "lab_check": "Our Hall coefficients missed their lab check, which was fixed beforehand for equal paths. In 15 nonmagnetic compounds at room temperature, two of them silicides and none an aluminide, the main method's differed from the measured ones by a median 59%, with one sign wrong, and 5 of 14 elements' signs were wrong too. For equal times the compounds' differed by 57%, with no sign wrong. With the phonons' own scattering they differed by 39%, with no sign wrong, in the 14 that gave a value. Most of the measurements are of films or were read off figures, and three doubtful ones were left out. Other studies of three of our worst misses, which we looked for only afterwards, differ from those used by up to tenfold and lie nearer to ours, so these figures may overstate our errors up to twofold.", "doubts": ["Some of these results are doubtful; see the notes after them."], "with_the_phonons'_scattering": "Its phonons weren't calculated, so its stability is unchecked too.", "Hall_coefficient_at_295_K_for_assumed_scattering_1e-10_m3_C": {"r²SCAN": {"equal_mean_free_paths": {"field along a": -39.3, "field along c": 33.9, "mean": -14.9}, "equal_relaxation_times": {"field along a": -23.6, "field along c": 68.4, "mean": 7.05}}, "PBEsol": {"equal_mean_free_paths": {"field along a": -25.3, "field along c": 16.7, "mean": -11.3}, "equal_relaxation_times": {"field along a": -15.9, "field along c": 24.3, "mean": -2.52}}, "LAK": {"equal_mean_free_paths": {"field along a": -46.7, "field along c": 43.7, "mean": -16.6}, "equal_relaxation_times": {"field along a": -27.6, "field along c": 84.9, "mean": 9.92}}, "HSE06": {"equal_mean_free_paths": {"field along a": -50.0, "field along c": 49.7, "mean": -16.8}, "equal_relaxation_times": {"field along a": -28.4, "field along c": 99.2, "mean": 14.2}}, "r²SCAN with spin–orbit coupling": {"equal_mean_free_paths": {"field along a": -41.2, "field along c": 36.0, "mean": -15.5}, "equal_relaxation_times": {"field along a": -26.9, "field along c": 45.2, "mean": -2.84}}}, "its_mean_for_equal_paths": {"sign": "All 5 methods with a value have it negative, though they share that assumption.", "range_across_methods_1e-10_m3_C": 5.5, "as_percent_of_their_mean_size": 37.0, "equal_times_give_the_opposite_sign_in": ["r²SCAN", "LAK", "HSE06"]}, "from_that_mean": {"PBEsol": {"sign": "as of electrons", "Hall_density_1e22_per_cm3": 0.552, "Hall_density_per_atom": 0.13, "Hall_mobility_for_each_nm_of_path_cm2_V_s": 2.28}, "r²SCAN with spin–orbit coupling": {"sign": "as of electrons", "Hall_density_1e22_per_cm3": 0.403, "Hall_density_per_atom": 0.0951, "Hall_mobility_for_each_nm_of_path_cm2_V_s": 2.29}}, "by_band_in_r²SCAN_for_equal_paths": {"about": "The bands near the Fermi level, upwards in energy, but for those with next to no part. Two that a screw axis sticks together on a face of the zone count as one.", "bands": [{"percent_of_the_conductivity": 10.9, "part_of_the_mean_Hall_coefficient_1e-10_m3_C": 8.8}, {"percent_of_the_conductivity": 33.3, "part_of_the_mean_Hall_coefficient_1e-10_m3_C": 9.73}, {"percent_of_the_conductivity": 55.8, "part_of_the_mean_Hall_coefficient_1e-10_m3_C": -33.4}]}, "magnetoresistance": {"about": "The rise of the resistivity in a field, in % and to no finer than 0.001, for equal paths. It depends only on the field times the path. A mean is over fields and currents along x, y and z. These values have no lab check.", "transverse_mean": {"r²SCAN": {"100 T nm": 1.5, "1000 T nm": 64.0}, "PBEsol": {"100 T nm": 1.3, "1000 T nm": 49.0}, "LAK": {"100 T nm": 1.8, "1000 T nm": 76.0}, "HSE06": {"100 T nm": 1.9, "1000 T nm": 78.0}, "r²SCAN with spin–orbit coupling": {"100 T nm": 1.6, "1000 T nm": 63.0}}, "longitudinal_mean": {"r²SCAN": {"100 T nm": 0.54, "1000 T nm": 17.0}, "PBEsol": {"100 T nm": 0.5, "1000 T nm": 16.0}, "LAK": {"100 T nm": 0.61, "1000 T nm": 18.0}, "HSE06": {"100 T nm": 0.66, "1000 T nm": 19.0}, "r²SCAN with spin–orbit coupling": {"100 T nm": 0.53, "1000 T nm": 17.0}}, "in_r²SCAN_at_100_T_nm": {"field along x": {"current along x": 0.42, "current along y": 0.64, "current along z": 1.4}, "field along y": {"current along x": 0.63, "current along y": 0.43, "current along z": 1.4}, "field along z": {"current along x": 2.4, "current along y": 2.4, "current along z": 0.77}}}, "Fermi_surface": {"r²SCAN": {"rho_lambda_1e-16_ohm_m2": {"along a": 61.4, "along c": 75.5, "mean": 65.5}, "mean_speed_1e5_m_s": 6.33, "ballistic_conductance_1e15_S_m2": {"(0001)": 0.0971, "(10-10)": 0.119, "(11-20)": 0.119, "(10-11)": 0.12}}, "PBEsol": {"rho_lambda_1e-16_ohm_m2": {"along a": 48.2, "along c": 52.6, "mean": 49.6}, "mean_speed_1e5_m_s": 6.55, "ballistic_conductance_1e15_S_m2": {"(0001)": 0.138, "(10-10)": 0.154, "(11-20)": 0.153, "(10-11)": 0.157}}, "LAK": {"rho_lambda_1e-16_ohm_m2": {"along a": 69.2, "along c": 89.9, "mean": 75.0}, "mean_speed_1e5_m_s": 6.03, "ballistic_conductance_1e15_S_m2": {"(0001)": 0.0831, "(10-10)": 0.105, "(11-20)": 0.105, "(10-11)": 0.106}}, "HSE06": {"rho_lambda_1e-16_ohm_m2": {"along a": 72.0, "along c": 89.7, "mean": 77.1}, "mean_speed_1e5_m_s": 6.41, "ballistic_conductance_1e15_S_m2": {"(0001)": 0.0818, "(10-10)": 0.101, "(11-20)": 0.101, "(10-11)": 0.102}}, "r²SCAN with spin–orbit coupling": {"rho_lambda_1e-16_ohm_m2": {"along a": 64.0, "along c": 76.0, "mean": 67.6}, "mean_speed_1e5_m_s": 5.94, "ballistic_conductance_1e15_S_m2": {"(0001)": 0.0963, "(10-10)": 0.115, "(11-20)": 0.114, "(10-11)": 0.116}}}, "at_0_K": {"Hall_coefficient_1e-10_m3_C": {"r²SCAN": {"equal_mean_free_paths": {"field along a": -39.7, "field along c": 34.1, "mean": -15.1}, "equal_relaxation_times": {"field along a": -24.0, "field along c": 69.2, "mean": 7.07}}, "PBEsol": {"equal_mean_free_paths": {"field along a": -25.7, "field along c": 16.8, "mean": -11.5}, "equal_relaxation_times": {"field along a": -16.2, "field along c": 24.5, "mean": -2.63}}, "LAK": {"equal_mean_free_paths": {"field along a": -47.2, "field along c": 43.8, "mean": -16.9}, "equal_relaxation_times": {"field along a": -28.1, "field along c": 86.4, "mean": 10.1}}, "HSE06": {"equal_mean_free_paths": {"field along a": -50.5, "field along c": 49.9, "mean": -17.0}, "equal_relaxation_times": {"field along a": -28.8, "field along c": 101.0, "mean": 14.4}}, "r²SCAN with spin–orbit coupling": {"equal_mean_free_paths": {"field along a": -41.6, "field along c": 37.2, "mean": -15.4}, "equal_relaxation_times": {"field along a": -27.4, "field along c": 46.3, "mean": -2.81}}}, "largest_change_of_a_component_with_finer_meshes_and_sheets_in_r²SCAN": {"equal_mean_free_paths": {"1e-10_m3_C": 0.039, "percent_of_the_largest_component": 0.1}, "equal_relaxation_times": {"1e-10_m3_C": 0.082, "percent_of_the_largest_component": 0.1}}}, "second_code": {"method": "VASP 6.6.1's PBEsol bands on the same structure, interpolated by BoltzTraP2 and summed at 295 K by our own code. That interpolation converges slowly where bands cross, so its values on a coarser mesh are given too.", "Hall_coefficient_1e-10_m3_C_from_4163_distinct_k_points": {"equal_mean_free_paths": {"field along a": -25.3, "field along c": 16.6, "mean": -11.3}, "equal_relaxation_times": {"field along a": -16.0, "field along c": 23.6, "mean": -2.78}}, "Hall_coefficient_1e-10_m3_C_from_1802_distinct_k_points": {"equal_mean_free_paths": {"field along a": -25.3, "field along c": 16.6, "mean": -11.3}, "equal_relaxation_times": {"field along a": -15.9, "field along c": 24.9, "mean": -2.29}}, "largest_difference_from_dft's_PBEsol_as_percent_of_its_largest_component": {"equal_mean_free_paths": 0.3, "equal_relaxation_times": 2.9}}, "copper_calculated_likewise": {"Hall_coefficient_at_295_K_1e-10_m3_C": {"with_the_phonons'_scattering": {"r²SCAN": -0.399, "PBEsol": -0.389, "RPBE": -0.477}, "equal_mean_free_paths": {"r²SCAN": -0.357, "PBEsol": -0.358, "LAK": -0.35, "HSE06": -0.375}, "equal_relaxation_times": {"r²SCAN": -0.452, "PBEsol": -0.453, "LAK": -0.444, "HSE06": -0.472}}, "transverse_magnetoresistance_at_100_T_nm_percent": {"r²SCAN": 0.027, "PBEsol": 0.027, "LAK": 0.027, "HSE06": 0.028}}, "structure_in_r²SCAN": {"conventional_cell": {"lengths_A": [4.7521, 4.7521, 25.3275], "angles_deg": [90.0, 90.0, 120.0]}, "primitive_vectors_A": [[2.376, 1.3718, 8.4425], [-2.376, 1.3718, 8.4425], [0.0, -2.7436, 8.4425]], "fractional_sites": [["Sr", 0.0, 0.0, 0.0], ["Ag", 0.1428, 0.1428, 0.1428], ["Ag", 0.8572, 0.8572, 0.8572], ["Ag", 0.4357, 0.4357, 0.4357], ["Ag", 0.5643, 0.5643, 0.5643], ["Sb", 0.2546, 0.2546, 0.2546], ["Sb", 0.7454, 0.7454, 0.7454]]}, "notes_on_the_results": {"doubts": ["The mean Hall coefficient's sign depends on the scattering: r²SCAN's for equal paths is the opposite of that for equal times, and so may be wrong."]}, "run_times": ["r²SCAN relaxation of the crystal, with a search for lower electronic states, in our DFT code (7 atoms): 300 s on 32 vCPUs (AMD EPYC).", "r²SCAN Fermi sheets at 295 K, with their orbits in a magnetic field, in our DFT code (7 atoms): 76 s on 16 vCPUs (Intel Xeon).", "r²SCAN Fermi sheets at 0 K, with their orbits in a magnetic field, in our DFT code, 2 runs (7 atoms): 24 to 45 s each on 16 vCPUs (AMD EPYC).", "PBEsol Fermi sheets at 295 K, with their orbits in a magnetic field, in our DFT code (7 atoms): 88 s on 16 vCPUs (Intel Xeon).", "PBEsol Fermi sheets at 0 K, with their orbits in a magnetic field, in our DFT code (7 atoms): 56 s on 16 vCPUs (Intel Xeon).", "LAK Fermi sheets at 295 K, with their orbits in a magnetic field, in our DFT code (7 atoms): 94 s on 16 vCPUs (Intel Xeon).", "LAK Fermi sheets at 0 K, with their orbits in a magnetic field, in our DFT code (7 atoms): 62 s on 16 vCPUs (Intel Xeon).", "HSE06 Fermi sheets at 295 K, with their orbits in a magnetic field, in our DFT code (7 atoms): 143 s on 16 vCPUs (AMD EPYC).", "HSE06 Fermi sheets at 0 K, with their orbits in a magnetic field, in our DFT code (7 atoms): 152 s on 16 vCPUs (AMD EPYC 9755).", "r²SCAN with spin–orbit coupling Fermi sheets at 295 K, with their orbits in a magnetic field, in our DFT code (7 atoms): 92 s on 16 vCPUs (AMD EPYC).", "r²SCAN with spin–orbit coupling Fermi sheets at 0 K, with their orbits in a magnetic field, in our DFT code (7 atoms): 77 s on 16 vCPUs (AMD EPYC)."]}